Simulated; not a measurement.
{"material": "amorphous Na₂Si₂O₅", "defect": "Sb in place of Si", "method": "These results are calculated by density functional theory, in the hybrid HSE06 unless a key names another functional. The film is modelled by 6 periodic cells, with no surface, which were chosen from 8 for a low energy, a wide gap and few dangling bonds. First the learned potential PET-MAD-S 1.6 quenched them from the melt at about 70 K/ps, with springs to keep hot anions from pairing. r²SCAN then aged each by keeping whichever of over 100 local disturbances lowered it, and r²SCAN+rVV10 relaxed it to zero stress. Plain r²SCAN then relaxed its atoms once more. Each site is a random Si atom of a cell. The film only relaxes about the defect, and isn't melted or annealed with it, so an impurity that was there during growth may be bonded otherwise. Our plane-wave PAW DFT code relaxed each charge at fixed volume and spin, first in r²SCAN (500 eV) from distorted starts and from the neighbouring charges' structures, and then in HSE06 (450 eV) from the best of those, at the k-point (¼, ¼, ¼), with Γ too for the band edges. Spin–orbit coupling and zero-point motion are left out. Charged cells have Kumagai and Oba's correction, and vertical levels that of Gake et al., both in our own code, with the film's dielectric constants from perturbation theory in r²SCAN, at Γ in one to three of its cells.", "known_error": "In our tests, mostly on vacancies, H and main-group guests in oxides and nitrides, a site's thermodynamic level in HSE06 moved by 0.05 eV in VASP at the same structures (root mean square), by 0.2 in a cell four times as large, and by 0.2 with 60% more starts, which moved a mean of six sites by 0.1. Most hardly moved, and a few by 1 eV or more. Those starts moved HSE06's vertical levels by 0.4 eV, and formation energies in both HSE06 and r²SCAN by 0.2, apart from two sites in Si₃N₄. Where we compared them, HSE06's gaps of such cells lay from about 1.5 eV under measured ones (SiO₂ and AlN) to about 1 over (Nb₂O₅), so whether a level near an edge is in a real film's gap isn't settled.", "check_against_measurements": "In HSE06, eleven vertical levels in amorphous oxides were 0.9 eV from measured absorption, photoemission and detrapping energies (root mean square), which misses our bar of 0.6, though an absorption also has the attraction that these leave out. The error in a change was 1.2 eV, against 2.1 for predicting none. HSE06's thermodynamic levels in two silicate glasses failed against redox potentials in melts: under 80% of pairs were in order, and changes were worse than predicting none. A melt compensates each charge and these cells don't, and the errors follow the defect's charge, by about 1 eV for each unit.", "warnings": ["Some of these results are doubtful; see the notes after them."], "definitions": "A level is the Fermi level at which two relaxed charges are equal in energy, whatever barrier lies between them. A vertical level keeps the atoms of its first charge, and has no attraction between electron and hole. Each method's edges are its own highest filled and lowest empty levels of the same cell with nothing added. They can be tail states, and they and the film's own traps can lie on the miscoordinated atoms that a fast quench leaves. U is the level at which a charge gains an electron less that at which it loses one. It is given only at sites where every carrier is on or beside the defect, and the spin on the Sb changes in both steps with no bond between anions made or broken, so its mean needn't be the difference of the mean levels. A carrier counts as spread if under about half of it lies in a sphere of 15 atoms' volume. So small a cell can't hold a shallow, hydrogen-like state. A state with no unpaired electron is spin-restricted. Each method has its own state of each charge, which is the lowest that it found, except that one with a spread carrier has to be 0.7 eV lower to count, and one with a carrier trapped elsewhere 0.5 eV. Charges that weren't tried can be lower, as the film itself can trap further carriers. A bond is any contact within 0.45 Å of the covalent radii's sum that no third atom bridges at over 80°. Formation energies have the Fermi level at the method's own valence edge, and exchange atoms with rhombohedral Sb and Si. They leave out what the glass itself gained, where undoing the defect shows a gain. If the Sb held all the change, its formal valence would be the charge plus 4. An atom's spin or share is that in its Voronoi cell.", "charges_tried": ["+1", "0", "−1"], "site": "6 of 6", "place_angstrom": [3.13, 6.45, 8.39], "bonds_of_the_Si_that_was_there_in_r2scan": "O at 1.57, O at 1.63, O at 1.65, O at 1.68 Å", "the_host_cells_atoms_by_number_of_bonds_in_r2scan": {"Na": {"4": 10, "5": 6, "6": 4, "7": 4}, "O": {"2": 9, "3": 25, "4": 18, "5": 8}, "Si": {"4": 23, "5": 1}}, "structure_before_relaxing_made_from_the_r2scan_host": {"lattice_angstrom": [[11.348, -0.307, -0.09], [-0.308, 11.655, -0.095], [-0.088, -0.098, 11.255]], "positions_angstrom": {"Na1": [5.57, 4.68, 9.68], "Na2": [7.85, 5.43, 4.3], "Na3": [7.6, 8.24, 2.28], "Na4": [-0.09, 1.99, 10.95], "Na5": [3.48, 1.35, 10.83], "Na6": [1.69, 10.52, 0.19], "Na7": [9.1, 1.71, 1.56], "Na8": [0.36, 10.14, 3.08], "Na9": [8.2, 6.5, 7.77], "Na10": [4.79, 6.48, 3.32], "Na11": [-0.23, 7.94, 10.41], "Na12": [2.74, 9.79, 8.53], "Na13": [10.66, 10.27, 9.08], "Na14": [9.07, 8.66, 5.22], "Na15": [9.98, 12.11, 6.57], "Na16": [3.97, 4.33, 1.19], "Na17": [3.36, 10.29, 3.01], "Na18": [3.92, 7.99, 0.26], "Na19": [5.5, 8.18, 5.78], "Na20": [11.99, -1.95, 6.08], "Na21": [8.83, 0.75, 9.14], "Na22": [7.77, 3.34, 7.32], "Na23": [0.62, 4.83, 0.83], "Na24": [2.15, 3.84, 6.48], "O25": [8.87, 10.54, 7.83], "O26": [5.19, 2.5, 3.84], "O27": [5.95, 4.71, 2.57], "O28": [5.07, 2.95, 10.97], "O29": [2.12, 0.04, 9.56], "O30": [11.23, 0.98, 8.73], "O31": [10.23, 2.76, 4.63], "O32": [2.82, 6.3, 1.59], "O33": [7.68, 3.18, 4.01], "O34": [9.6, 0.21, 11.15], "O35": [10.77, 9.63, 11.27], "O36": [0.53, 5.03, 5.19], "O37": [0.47, 8.76, 8.09], "O38": [9.96, 8.35, 2.97], "O39": [7.67, 4.93, 10.85], "O40": [6.2, 0.59, -0.07], "O41": [6.86, 2.37, 1.69], "O42": [3.74, 11.27, 6.67], "O43": [10.34, 5.89, 3.47], "O44": [4.27, 6.35, 7.23], "O45": [-0.06, 7.53, 5.83], "O46": [9.95, 3.51, 0.37], "O47": [5.67, 1.58, 6.33], "O48": [8.45, 1.64, 6.2], "O49": [7.66, 2.42, 10.42], "O50": [8.89, 6.55, 1.36], "O51": [5.57, 10.99, 4.85], "O52": [0.22, 7.05, 1.43], "O53": [3.15, 4.97, 9.19], "O54": [7.44, 8.53, 6.75], "O55": [10.67, 5.98, 8.05], "O56": [9.81, 10.95, 2.12], "O57": [1.48, 7.12, 3.74], "O58": [6.41, 4.94, 7.68], "O59": [5.51, 8.77, 3.42], "O60": [9.22, 4.86, 5.97], "O61": [10.12, 10.7, 4.75], "O62": [2.1, 8.89, 1.81], "O63": [3.61, 11.34, 0.9], "O64": [5.55, 9.67, 0.11], "O65": [6.26, 10.9, 7.41], "O66": [7.79, 10.04, 3.69], "O67": [1.98, 10.92, 4.68], "O68": [3.23, 7.68, 9.36], "O69": [6.99, 9.26, 9.25], "O70": [2.22, 2.58, 8.58], "O71": [5.92, 6.07, 5.24], "O72": [9.33, 3.9, 9.05], "O73": [8.18, 9.67, 0.47], "O74": [0.59, 4.52, 9.58], "O75": [4.49, 3.96, 6.04], "O76": [8.77, 0.87, 3.65], "O77": [5.86, 11.16, 2.28], "O78": [6.86, 7.49, -0.03], "O79": [1.77, 6.45, 7.46], "O80": [9.07, 7.01, 9.96], "O81": [11.11, 3.47, 7.12], "O82": [2.13, 3.28, 11.17], "O83": [3.22, 1.78, 5.42], "O84": [1.57, 0.5, 6.99], "Si85": [7.49, 9.78, 7.74], "Si86": [8.24, 6.57, -0.16], "Si87": [4.7, 2.49, 5.38], "Si88": [1.43, 1.08, 8.56], "Si89": [2.77, 0.26, 5.9], "Si90": [8.71, 2.09, 4.72], "Si91": [6.16, 10.21, 3.56], "Si92": [10.49, 3.98, 5.67], "Si93": [9.11, 11.03, 3.58], "Si94": [5.32, 11.6, 6.33], "Si95": [6.89, 9.0, 10.8], "Si96": [6.39, 3.26, 2.99], "Si97": [10.19, 6.98, 2.23], "Si98": [0.39, 7.32, 7.44], "Si99": [0.25, 6.5, 4.58], "Si100": [9.6, 10.57, 0.52], "Si101": [1.76, 7.37, 2.1], "Si102": [6.42, 2.2, 0.11], "Si103": [5.39, 5.33, 6.54], "Si104": [8.71, 3.69, 10.58], "Si105": [10.74, 4.39, 8.41], "Si106": [5.17, 11.13, 0.79], "Si107": [2.08, 3.81, 9.68], "Sb108": [3.13, 6.45, 8.39]}}, "gap_in_hse06_ev": 5.13, "gap_in_r2scan_ev": 4.03, "levels": [{"charges": "+1/0", "above_valence_edge_in_hse06_ev": 2.15, "below_conduction_edge_in_hse06_ev": 2.98, "above_valence_edge_in_r2scan_ev": 1.17}, {"charges": "0/−1", "above_valence_edge_in_hse06_ev": 2.19, "below_conduction_edge_in_hse06_ev": 2.93, "above_valence_edge_in_r2scan_ev": 1.32}], "vertical_levels": [{"from_charge": "+1", "to_charge": "0", "above_valence_edge_in_hse06_ev": 4.63, "below_conduction_edge_in_hse06_ev": 0.5}, {"from_charge": "0", "to_charge": "+1", "above_valence_edge_in_hse06_ev": -0.1, "below_conduction_edge_in_hse06_ev": 5.23, "notes_on_hse06": ["Here it lies within the valence band."]}, {"from_charge": "0", "to_charge": "−1", "above_valence_edge_in_hse06_ev": 3.99, "below_conduction_edge_in_hse06_ev": 1.14}, {"from_charge": "−1", "to_charge": "0", "above_valence_edge_in_hse06_ev": 0.66, "below_conduction_edge_in_hse06_ev": 4.46}], "u_by_charge_in_hse06_ev": {"0": 0.05}, "states_in_hse06": [{"charge": "+1", "unpaired_electrons": 0, "lowest_of_the_charges_tried_at_fermi_levels": "below 2.15 eV", "formation_energy_in_r2scan_ev": 4.9, "correction_included_in_hse06_ev": 0.42, "bonds_of_the_added_Sb": "O at 1.83, O at 1.89, O at 1.93, O at 1.96, O at 2.09 Å", "other_minima": [{"uncorrected_energy_over_this_in_hse06_ev": 0.15, "unpaired_electrons": 0}], "unpaired_electrons_tried_in_either_method": [0], "starts": {"HSE06": 2, "r²SCAN": 16}, "largest_force_ev_per_angstrom": 0.025, "relaxed_positions_of_atoms_that_moved_over_0.15_angstrom": {"Na1": [5.54, 4.74, 10.08], "Na3": [7.88, 8.27, 2.16], "Na6": [1.75, 10.46, 0.06], "Na7": [9.25, 1.76, 1.74], "Na9": [8.45, 6.66, 7.8], "Na12": [3.67, 10.13, 8.63], "Na14": [9.2, 8.54, 5.13], "Na16": [3.88, 4.2, 1.35], "Na17": [3.25, 10.53, 2.93], "Na18": [4.43, 7.96, 1.03], "Na19": [5.63, 8.01, 6.2], "Na22": [7.63, 3.53, 7.34], "Na24": [1.95, 3.46, 6.29], "O25": [8.77, 10.68, 7.86], "O26": [5.13, 2.55, 3.5], "O27": [6.1, 4.78, 2.49], "O28": [5.07, 2.88, 11.12], "O29": [2.4, 0.05, 9.4], "O30": [11.37, 0.89, 8.77], "O32": [2.95, 6.28, 1.72], "O35": [10.79, 9.78, 11.33], "O37": [0.28, 8.77, 8.16], "O41": [7.07, 2.42, 1.63], "O44": [3.54, 5.2, 6.31], "O47": [5.9, 0.89, 5.45], "O48": [8.42, 1.82, 6.33], "O51": [5.25, 10.03, 4.79], "O53": [3.17, 5.02, 9.5], "O54": [7.7, 8.46, 6.75], "O56": [9.67, 10.98, 2.17], "O58": [5.42, 5.32, 7.88], "O59": [5.76, 8.36, 2.88], "O65": [6.15, 10.59, 7.21], "O67": [1.9, 11.08, 4.59], "O68": [4.15, 7.89, 8.18], "O71": [5.92, 5.94, 5.32], "O75": [5.45, 3.36, 6.06], "O76": [8.65, 0.83, 3.81], "O77": [5.67, 10.97, 2.34], "O79": [1.7, 6.52, 7.58], "O83": [3.43, 1.79, 5.33], "O84": [1.65, 0.74, 6.9], "Si87": [4.99, 2.16, 5.06], "Si91": [6.1, 9.81, 3.4], "Si94": [5.25, 11.12, 6.01], "Si96": [6.47, 3.31, 2.87], "Si103": [5.18, 4.95, 6.28], "Sb108": [3.52, 6.18, 8.0]}}, {"charge": "0", "unpaired_electrons": 1, "carriers": "on or beside the defect", "lowest_of_the_charges_tried_at_fermi_levels": "above 2.15 eV and below 2.19 eV", "formation_energy_in_r2scan_ev": 6.07, "bonds_of_the_added_Sb": "O at 1.92, O at 1.94, O at 2.00, O at 2.03 Å", "atoms_with_most_spin": [{"atom": "Sb108", "spin": 0.34}, {"atom": "O68", "spin": 0.31, "from_the_added_atom_angstrom": 1.9, "bonds": "Sb at 1.92, Na at 2.34, Na at 2.37 Å"}, {"atom": "O44", "spin": 0.18, "from_the_added_atom_angstrom": 2.0, "bonds": "Si at 1.68, Sb at 2.00, Na at 2.46 Å"}], "unpaired_electrons_tried_in_either_method": [1], "starts": {"HSE06": 1, "r²SCAN": 20}, "largest_force_ev_per_angstrom": 0.007, "relaxed_positions_of_atoms_that_moved_over_0.15_angstrom": {"Na1": [5.57, 4.49, 9.63], "Na2": [7.98, 5.39, 4.16], "Na5": [3.33, 1.39, 11.1], "Na6": [1.78, 10.33, -0.03], "Na12": [3.69, 10.44, 8.84], "Na18": [3.93, 8.17, 0.51], "Na19": [5.56, 8.19, 5.63], "Na22": [7.73, 3.48, 7.23], "O25": [8.73, 10.66, 7.89], "O29": [2.31, 0.15, 9.53], "O37": [0.12, 8.78, 8.06], "O44": [4.19, 6.5, 6.77], "O53": [3.16, 4.96, 9.45], "O58": [6.29, 5.08, 7.65], "O65": [6.1, 10.9, 7.45], "O68": [2.94, 8.32, 9.62], "O71": [6.1, 6.06, 5.11], "O79": [1.72, 6.61, 7.58], "O82": [1.99, 3.24, 11.24], "Si103": [5.41, 5.41, 6.37], "Sb108": [3.37, 6.78, 8.58]}}, {"charge": "−1", "unpaired_electrons": 0, "carriers": "on or beside the defect", "lowest_of_the_charges_tried_at_fermi_levels": "above 2.19 eV", "formation_energy_in_r2scan_ev": 7.39, "correction_included_in_hse06_ev": 0.17, "bonds_of_the_added_Sb": "O at 1.97, O at 1.99, O at 2.08, O at 2.21 Å", "unpaired_electrons_tried_in_either_method": [0, 2], "starts": {"HSE06": 2, "r²SCAN": 35}, "largest_force_ev_per_angstrom": 0.035, "relaxed_positions_of_atoms_that_moved_over_0.15_angstrom": {"Na2": [7.6, 5.43, 4.49], "Na3": [7.82, 8.23, 2.21], "Na6": [1.81, 10.18, -0.04], "Na8": [0.3, 10.17, 2.85], "Na10": [4.71, 6.35, 3.33], "Na11": [-0.01, 7.89, 10.42], "Na12": [2.41, 9.82, 8.44], "Na13": [10.5, 10.31, 9.06], "Na14": [9.21, 8.55, 5.16], "Na17": [3.23, 10.66, 2.9], "Na18": [3.92, 8.04, 0.48], "Na19": [5.7, 8.09, 5.74], "Na20": [12.01, -1.89, 5.89], "Na22": [7.71, 3.54, 7.3], "O25": [8.59, 10.67, 7.84], "O26": [5.32, 2.24, 3.69], "O27": [5.85, 4.6, 2.55], "O28": [5.05, 2.8, 10.97], "O32": [2.92, 6.34, 1.73], "O37": [0.21, 8.99, 7.94], "O40": [6.32, 0.5, -0.05], "O42": [3.52, 11.13, 6.58], "O44": [3.78, 5.18, 7.16], "O47": [5.84, 0.95, 5.96], "O48": [8.46, 1.85, 6.22], "O51": [5.18, 10.28, 4.75], "O53": [3.13, 5.04, 9.77], "O54": [7.67, 8.39, 6.7], "O55": [10.82, 6.05, 8.03], "O58": [6.38, 5.21, 7.79], "O59": [5.78, 8.38, 3.1], "O62": [2.15, 8.93, 1.96], "O63": [3.62, 11.27, 0.69], "O65": [5.96, 10.33, 7.26], "O67": [1.84, 11.23, 4.53], "O68": [2.4, 7.93, 9.9], "O69": [7.03, 9.0, 9.18], "O70": [2.17, 2.67, 8.71], "O71": [5.6, 6.01, 5.34], "O75": [5.44, 3.49, 6.07], "O77": [5.66, 10.95, 2.26], "O79": [1.9, 6.98, 7.33], "O80": [9.22, 6.93, 10.04], "O82": [1.95, 3.17, 11.32], "O83": [3.43, 1.84, 5.47], "O84": [1.55, 0.76, 6.93], "Si85": [7.44, 9.62, 7.69], "Si87": [5.03, 2.18, 5.28], "Si89": [2.71, 0.4, 5.84], "Si91": [6.07, 9.89, 3.42], "Si94": [5.1, 11.09, 6.16], "Si98": [0.38, 7.51, 7.39], "Si103": [5.29, 5.09, 6.61], "Si107": [2.03, 3.85, 9.88], "Sb108": [3.38, 6.77, 8.65]}}], "notes_on_the_results": {"warnings": ["HSE06 often shares a hole between two O in silica, as at five of our six sites of Al there, where spin resonance finds it on one."]}}